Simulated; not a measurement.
{"subject": "Segregation of Mg in place of Ni to the Σ5 (310)[001] symmetric tilt boundary of NiSi2 (fluorite)", "series": ["Guests in place of Ni at the Σ5 (310)[001] symmetric tilt boundary of NiSi2 (fluorite), in which the guest changes", "Mg in place of Ni at the grain boundaries of NiSi2 (fluorite), in which the boundary changes"], "method": "Plane-wave PAW r²SCAN in our DFT code, at a cutoff of 480 eV, with no spin–orbit coupling, zero-point energy or entropy. The periodic cell has 168 sites and one guest for every 0.92 nm² of the boundary, 10.1 Å from its images. Its size is fixed, and its second boundary, whose atoms are held, is 12.3 Å away. The learned potential PET-MAD proposed forms at the boundary from 47 starts. r²SCAN relaxed 5 of those forms, mostly the likeliest to be lowest. The perfect crystal, in a cell of 96 sites, was searched likewise. Throughout, the perfect crystal included, the guest replaces one Ni atom. It may prefer another sort of site, which isn't compared here. A guest beside a vacancy wasn't tried, and a large one may lie lower there. Relaxations ran to 0.015 eV/Å, looser than the program's default, on 4 k-points with a Gaussian smearing of 0.25 eV. Each energy is a single point on 28 k-points, at a smearing of 0.15 eV, with a search for lower electronic states, extrapolated to no smearing. In those the program solves a few k-points and interpolates to the rest, which isn't its default, and the search's trials take a coarser mesh. The other cells' meshes are about as dense. The other methods are such single points on r²SCAN's lowest structures, scaled to their own volume of NiSi2: PBEsol (360 eV, lengths × 1.0007) and RPBE (360 eV, lengths × 1.0174). Neighbours are an element's atoms up to 1.25 times as far as its nearest. A segregation energy is a form's energy less that of the guest's lowest form in the perfect crystal, so a negative one means that the boundary binds it. Whether the guest would dissolve or precipitate isn't tested.", "known_errors": "In our tests on 6 cases in conducting compounds, twice the area moved the lowest segregation energy by 0.03 eV on average (3% of the mean size, and at most 0.05 eV), and the change in the work of separation by 0.02 eV on average (2% of the mean size, and at most 0.03 eV). Harder searches on other potentials found a form over 0.05 eV lower, in the bulk or at the boundary, in 1 of 20 random cases, and on the faces in 1 of 20. The wider cells were of NiAl, RuAl and TiN, the searches were in those, ZrN and TaN, and neither had a silicide or an antisite. ", "lab_check": "Too few measurements could be compared to pass or fail our segregation energies in conducting compounds. Against the only one, a loosely measured free energy in NiAl, r²SCAN bound the guest too strongly, by 438% of the measured size.", "clean_boundary": {"method": "r²SCAN", "crystal": "fluorite", "sigma": 5, "disorientation_deg": 36.87, "energy_J_m2": 0.841, "excess_volume_A": 0.36, "roomiest_hole_radius_A": 2.58, "roomiest_hole_radius_in_the_bulk_A": 2.33, "repeat_in_coincidence_cells": 1, "found_by": "A search of 4,698 trials on interatomic potentials, ranked by the learned PET-MAD, varied the grains' slide, the boundary's number of atoms and its repeat, at the crystal's composition. r²SCAN relaxed the lowest candidates, and this is the lowest of those that ended soundly, or the simplest that ties with it."}, "in_the_perfect_crystal": [{"form": "in place of Ni", "r²SCAN": {"site_without_the_guest": {"neighbours": "8 Si at a mean 2.33 Å", "Voronoi_volume_A3": 11.0}, "guest_to_neighbours_A": {"Si": [2.5, 2.5, 2.5, 2.5, 2.5, 2.5, 2.5, 2.51]}, "guest_Voronoi_volume_A3": 13.6, "largest_move_of_the_host_A": 0.17, "guest_Bader_charge_e": 1.57}}], "at_the_boundary": [{"form": "in place of Ni, 0.2 Å from the plane", "such_places_per_nm2": 2.18, "r²SCAN": {"site_without_the_guest": {"neighbours": "5 Si at a mean 2.38 Å and 3 Ni at a mean 2.55 Å", "Voronoi_volume_A3": 13.3}, "guest_to_neighbours_A": {"Ni": [2.39, 2.5, 2.69], "Si": [2.47, 2.57, 2.63, 2.64, 2.79, 3.08]}, "guest_Voronoi_volume_A3": 15.9, "largest_move_of_the_host_A": 0.42, "guest_Bader_charge_e": 1.59, "segregation_energy_eV": -3.05}}, {"form": "off its site, 0.7 Å from the plane, with one Ni site (the roomiest) left empty 2.3 Å away", "such_places_per_nm2": 2.18, "r²SCAN": {"site_without_the_guest": {"neighbours": "7 Si at a mean 2.38 Å and 1 Ni at a mean 2.72 Å", "Voronoi_volume_A3": 13.3}, "guest_off_that_site_A": 2.31, "guest_to_neighbours_A": {"Si": [2.71, 2.74, 2.74, 2.76, 2.8, 2.8, 2.84, 2.96, 2.98, 3.01], "Ni": [2.82, 2.98, 3.02]}, "guest_Voronoi_volume_A3": 16.7, "largest_move_of_the_host_A": 1.07, "guest_Bader_charge_e": 1.64, "segregation_energy_eV": -2.5}}, {"form": "off its site, 0.5 Å from the plane, with one Ni site left empty 1.8 Å away", "such_places_per_nm2": 2.18, "r²SCAN": {"site_without_the_guest": {"neighbours": "7 Si at a mean 2.35 Å and 1 Ni at a mean 2.51 Å", "Voronoi_volume_A3": 11.9}, "guest_off_that_site_A": 1.81, "guest_to_neighbours_A": {"Ni": [2.5, 2.73, 2.89], "Si": [2.62, 2.64, 2.71, 2.81, 2.81, 2.83, 3.03, 3.05, 3.11]}, "guest_Voronoi_volume_A3": 16.2, "largest_move_of_the_host_A": 1.47, "guest_Bader_charge_e": 1.61, "segregation_energy_eV": -2.12}}, {"form": "in place of Ni, 2.0 Å from the plane (the tightest site)", "such_places_per_nm2": 2.18, "r²SCAN": {"site_without_the_guest": {"neighbours": "7 Si at a mean 2.30 Å and 1 Ni at a mean 2.43 Å", "Voronoi_volume_A3": 10.7}, "guest_off_that_site_A": 0.31, "guest_to_neighbours_A": {"Ni": [2.4], "Si": [2.48, 2.5, 2.55, 2.55, 2.56, 2.56, 2.58]}, "guest_Voronoi_volume_A3": 14.4, "largest_move_of_the_host_A": 0.66, "guest_Bader_charge_e": 1.56, "segregation_energy_eV": -0.24}}], "lowest_form": {"segregation_energy_eV": {"r²SCAN": -3.05, "PBEsol": -2.86, "RPBE": -2.55}, "agreement": "The methods agree on the sign. In r²SCAN, PBEsol and RPBE the boundary binds the guest. They span 0.50 eV, or 16% of the largest.", "second_code": "On the same structures and the relaxations' k-points, VASP's r²SCAN differs from our DFT code's by +0.031 eV, or 1.0% of the value."}, "cohesion": {"method": "The cell is parted at the weakest cut that was found for the clean boundary (others may be as weak) by 13 Å of vacuum, with a dipole correction, and relaxed. The change in the work of separation is the guest's energy on the faces less that in its lowest form at the boundary (Rice and Wang's measure), so a positive one strengthens it and a negative one embrittles it. This is ideal brittle parting, with no plasticity, and it matters only as far as the guest gathers there. r²SCAN relaxed 5 of the potential's forms on the faces.", "lab_check": "Too few measurements could be compared to pass or fail our changes to cohesion in conducting compounds. r²SCAN had the right sign for 0 of 2 guests that mechanical tests find to strengthen NiAl's boundaries, or for 2 of 2 with the guest left where the cut finds it. No other compound was checked.", "doubts": ["Some of these results are doubtful; see the notes after them."], "with_the_guest_in_its_lowest_form_on_or_just_under_either_face": {"form": "in the outermost plane of a face that ends in Ni, with one Ni site left empty 3.0 Å away", "r²SCAN": {"site_without_the_guest": {"neighbours": "4 Si at a mean 2.23 Å"}, "guest_off_that_site_A": 3.01, "guest_to_neighbours_A": {"Ni": [2.69, 2.69, 2.81, 3.28], "Si": [2.76, 2.77, 2.8, 2.8]}, "largest_move_of_the_host_A": 0.34, "guest_Bader_charge_e": 1.41, "change_in_work_function_eV": -0.26, "segregation_energy_eV": -4.67}, "change_in_work_of_separation_eV_per_guest": {"r²SCAN": -1.62, "PBEsol": -1.71, "RPBE": -1.25}}, "with_the_guest_left_where_that_cut_finds_it": {"form": "0.8 Å beyond the outermost plane of a face that ends in Ni, with one Ni site left empty on the other face", "r²SCAN": {"site_without_the_guest": {"neighbours": "6 Si at a mean 2.30 Å"}, "guest_to_neighbours_A": {"Ni": [2.72, 2.73, 2.73, 3.32], "Si": [2.75, 2.76, 2.77, 2.77]}, "largest_move_of_the_host_A": 1.43, "guest_Bader_charge_e": 1.38, "change_in_work_function_eV": -0.48, "segregation_energy_eV": -3.87}}, "notes_on_the_results": {"doubts": ["A form that counts on the faces moves three or more of the host's atoms by over 0.6 Å in this narrow cell, so its energy may depend on the coverage. ", "So its faces are metastable, and the value of a guest that disturbs them is unsure by up to about 0.9 eV."]}}, "structure": {"about": "The lowest form at the boundary, relaxed in r²SCAN, in Å, from the guest outwards. The boundary is normal to z.", "cell": [[5.386, 8.516, 0.0], [-5.386, 8.516, 0.0], [0.0, 0.0, 24.56]], "atoms": "Mg 0.00 0.00 0.00; Ni 1.32 0.90 -1.77; Si -0.30 0.41 2.41; Ni -1.61 -1.77 -0.72; Si -0.38 -2.10 1.43; Si -0.22 2.50 -0.78; Si -0.14 -0.87 -2.49; Ni -1.57 1.87 1.14; Si 2.78 0.15 -0.13; Si -3.08 0.00 0.00; Si 2.32 0.40 2.24; Si 2.53 -2.06 1.30; Si 2.57 -0.90 -2.52; Si -2.79 -2.06 1.36; Si -2.91 0.42 2.31; Si 2.62 2.60 -0.79; Si -0.21 -3.38 -1.66; Si -2.73 2.51 -0.79; Si -0.09 1.71 -3.40; Ni -1.64 -1.25 3.26; Si -2.81 -0.87 -2.52; Si -0.30 3.09 2.83; Ni 3.76 -1.85 -0.73; Ni 1.08 1.38 3.91; Ni 3.72 1.93 1.19; Si 1.12 4.23 0.09; Ni 1.09 -3.69 2.16; Ni 1.20 -2.59 -3.38; Ni -1.44 0.00 -4.22; Ni -1.46 3.38 -2.58; Si 1.07 -4.42 0.09; Ni -4.09 0.89 -1.80; Si 2.54 -3.47 -1.68; Si 2.59 1.72 -3.45; Si -2.79 1.71 -3.42; Si -2.83 -3.43 -1.68; Si 2.43 3.08 2.83; Si -0.25 -0.34 4.82; Si -0.25 -2.97 3.90; Ni 3.70 -1.22 3.17; Si -2.91 3.04 2.83; Ni 5.22 0.05 -0.03; Si -0.12 -1.70 -5.04; Si 2.39 -0.35 4.81; Si -0.21 5.14 -1.70; Si 2.39 -2.95 3.90; Ni 1.07 4.93 2.15; Si 5.09 0.42 2.21; Si -3.02 -0.38 4.83; Ni 3.94 -0.01 -4.19; Si -3.01 -2.95 3.93; Ni 1.22 2.58 -5.13; Si 2.58 -1.70 -5.02; Ni -4.31 1.31 3.84; Ni -1.47 -5.14 -2.56; Si -0.29 2.21 5.54; Si -0.12 4.25 -4.23; Si -0.13 0.88 -5.93; Si -2.82 -1.69 -5.02; Si -0.12 -4.29 -4.21; Ni 1.06 -2.07 5.63; Si -0.31 -5.48 2.85; Si -0.26 -6.21 -0.73; Ni -1.63 3.87 4.69; Si 2.44 2.20 5.54; Si 2.55 4.24 -4.21; Si 2.60 0.88 -5.91; Si 2.56 -4.28 -4.22; Si -2.79 0.88 -5.92; Si -2.97 2.19 5.50; Ni -1.62 0.51 6.46; Si -0.37 6.58 1.28; Si -0.30 5.59 3.86; Ni -1.62 -4.66 4.69; Ni 1.24 -0.82 -6.69; Ni -1.48 -3.40 -5.86; Ni 1.20 5.95 -3.36; Si 5.10 -0.36 4.75; Si -0.28 -1.20 7.31; Si -0.31 -3.76 6.40; Ni 3.78 0.51 6.45; Si -0.11 -6.80 -3.40; Si -0.13 3.43 -6.80; Si 2.41 -1.19 7.29; Si 2.42 -3.76 6.39; Ni 1.07 3.06 7.20; Si -0.10 -2.53 -7.50; Ni -4.15 -0.82 -6.69; Ni -1.48 5.12 -5.87; Ni 1.22 -5.95 -5.12; Ni -1.47 1.77 -7.62; Si -2.99 -1.20 7.29; Si -0.32 4.75 6.41; Si -2.97 -3.76 6.39; Si -0.15 7.68 -2.35; Si 2.58 3.43 -6.80; Si -2.81 3.43 -6.80; Si -0.26 1.38 8.10; Si 2.55 -2.54 -7.54; Si -0.28 -6.33 5.50; Si -0.11 0.06 -8.40; Si -2.84 -2.54 -7.53; Si -0.12 6.82 -5.02; Si -0.13 -5.08 -6.79; Si 2.42 1.39 8.09; Ni 1.02 6.44 5.62; Ni 3.92 1.77 -7.61; Si -2.98 1.39 8.10; Ni -1.67 -2.88 8.10; Si 2.56 0.06 -8.43; Si -2.83 0.06 -8.43; Ni 1.10 -0.32 8.95; Ni 1.07 -5.47 7.17; Ni -1.47 -1.64 -9.09; Ni 1.23 -4.24 -8.46; Ni 1.23 4.28 -8.47; Si -0.10 5.99 -7.50; Si -0.13 -7.65 -5.91; Si -0.30 3.92 8.88; Si -0.15 2.55 -9.48; Si 5.28 0.06 -8.40; Ni -4.28 -0.32 8.96; Si -0.28 -2.01 9.78; Si -0.30 -4.60 8.86; Si 2.39 3.91 8.90; Ni -1.67 5.64 8.11; Ni 3.92 -1.64 -9.09; Ni -1.63 2.26 9.74; Si 2.61 2.56 -9.48; Si -2.78 2.56 -9.48; Ni 1.21 0.72 -10.16; Si 2.39 -4.61 8.89; Si -0.28 7.32 7.31; Si 2.45 -2.05 9.98; Si -0.16 -3.30 -9.97; Si -2.94 -2.05 9.98; Si -0.25 0.59 10.63; Ni 3.76 2.26 9.73; Si -0.25 -7.14 8.10; Si 2.58 -3.31 -10.08; Si 2.53 0.49 10.62; Si -2.81 -3.31 -10.08; Si -0.29 -0.82 -10.94; Ni -4.17 0.72 -10.16; Si -2.85 0.49 10.62; Ni 0.99 -3.79 10.49; Si -0.15 -5.97 -9.48; Si -0.16 5.22 -9.97; Si 2.63 -0.96 -11.01; Si -2.76 -0.96 -11.01; Ni 0.99 4.73 10.49; Ni -1.42 -1.08 11.58; Si -0.28 6.50 9.78; Ni -1.42 3.73 -11.12; Si -0.33 3.08 11.49; Ni -1.42 -4.78 -11.12; Ni 3.97 -1.08 11.58; Si 2.55 3.35 11.57; Si 1.27 1.51 -12.20; Si -2.84 3.35 11.57; Si -0.11 -2.93 12.26; Si -0.33 -5.43 11.49; Ni 2.38 -2.91 12.28; Si -4.11 1.51 -12.20; Ni -3.00 -2.91 12.28; Si -0.25 -7.93 10.63; Si -0.29 7.70 -10.94; Si -0.11 5.59 12.26"}, "run_times": ["relaxations with the learned potential PET-MAD, which propose the guest's sites, 3 runs (96 to 168 atoms): 37 to 497 s each on 16 vCPUs (AMD EPYC, Intel Xeon).", "r²SCAN relaxation in our DFT code, 13 runs (96 to 168 atoms): 52 to 530 s each on 8 vCPUs (AMD EPYC, AMD EPYC 9755, Intel Xeon 6975P-C).", "r²SCAN single point, with a search for lower electronic states, in our DFT code, 2 runs (96 atoms): 416 to 553 s each on 8 vCPUs (AMD EPYC, AMD EPYC 9755).", "PBEsol stresses of the perfect crystal, for its lattice, in our DFT code (3 atoms): 6 s on 16 vCPUs (AMD EPYC).", "PBEsol single point, with a search for lower electronic states, in our DFT code, 2 runs (96 atoms): 155 to 209 s each on 8 vCPUs (AMD EPYC, AMD EPYC 9755).", "RPBE stresses of the perfect crystal, for its lattice, in our DFT code (3 atoms): 6 s on 16 vCPUs (AMD EPYC).", "RPBE single point, with a search for lower electronic states, in our DFT code, 2 runs (96 atoms): 204 to 210 s each on 8 vCPUs (AMD EPYC, AMD EPYC 9755).", "r²SCAN single point, with a search for lower electronic states, in our DFT code, 3 runs (168 atoms): 38 to 53 s each on one H100.", "r²SCAN single point, with a search for lower electronic states, in our DFT code, 4 runs (168 atoms): 425 to 571 s each on 16 vCPUs (AMD EPYC).", "PBEsol single point, with a search for lower electronic states, in our DFT code (168 atoms): 311 s on 16 vCPUs (Intel Xeon 6975P-C).", "PBEsol single point, with a search for lower electronic states, in our DFT code, 2 runs (168 atoms): 21 to 25 s each on one H200.", "RPBE single point, with a search for lower electronic states, in our DFT code (168 atoms): 290 s on 16 vCPUs (AMD EPYC).", "RPBE single point, with a search for lower electronic states, in our DFT code, 2 runs (168 atoms): 23 s each on one H200.", "r²SCAN relaxation in our DFT code (168 atoms): 20 s on one H200.", "r²SCAN relaxation in our DFT code, 4 runs (168 atoms): 260 to 304 s each on 16 vCPUs (AMD EPYC 9755, Intel Xeon 6975P-C).", "r²SCAN relaxation in our DFT code, 4 runs (168 atoms): 15 to 20 s each on one H100.", "r²SCAN single point, with a search for lower electronic states, in our DFT code (168 atoms): 51 s on one H200.", "PBEsol single point, with a search for lower electronic states, in our DFT code, 2 runs (168 atoms): 28 to 30 s each on one H100.", "RPBE single point, with a search for lower electronic states, in our DFT code, 2 runs (168 atoms): 26 to 27 s each on one H100."]}